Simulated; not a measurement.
{"title": "Selective deposition: binding and first reactions of BuSH [butanethiol] on hydroxylated rutile SnO₂(110), with 4.7 terminal OH and 4.7 bridging OH per nm²", "notation": "A star marks what is bound to the surface.", "series": [{"series": "Selective deposition: BuSH [butanethiol] on each surface", "what_changes": "the surface"}, {"series": "Selective deposition: each inhibitor on hydroxylated rutile SnO₂(110), with 4.7 terminal OH and 4.7 bridging OH per nm²", "what_changes": "the inhibitor"}], "method": {"slab": "The slab was cut from the bulk crystal, with 4 trilayers, of which the lowest 2 are held. Water was split on it, at places that were sought with the learned potential PET-MAD and ranked in r²SCAN+rVV10. Its back has the same ending, which is held too. For this record DFT relaxed all but the 90 held atoms of the slab's 180 (Sn₄₈H₂₄O₁₀₈), in a periodic cell of 11.71 by 11.71 Å at 70° (1.29 nm²) that is 35 Å high.", "dft": "Plane-wave PAW DFT, with a cutoff of 540 eV (around which the plane waves fade out), the Γ point alone, Gaussian smearing of 0.01 eV and a dipole correction. Each gas is one molecule in a box, at the same cutoff. Structures were converged on r²SCAN+rVV10's own forces, to 0.03 eV/Å unless a doubt says otherwise, by our optimiser, in which a learned potential only chooses the next point. Each energy is then a single point with a search for lower electronic states, magnetic ones included. The values in HSE06-D3(BJ), optB88-vdW and rev-vdW-DF2 are such single points on r²SCAN+rVV10's structures, and not those methods' own minima or saddles. ωB97M-V was run only where r²SCAN+rVV10 gives the slab a gap of over 1.2 eV in all the states concerned.", "search_for_poses": "Poses of the whole molecule were proposed by the learned potential PET-MAD-S 1.6.0 and another learned potential, from 240 starts and by brief heating. DFT relaxed 7 of the lowest. The bound state is the lowest that stayed whole, of those and of the reactions' own starts, and a lower one may exist.", "search_for_reactions": "The sorts of reaction were chosen by rule, from the molecule's groups and the face's sites. Each was searched with the potential PET-MAD (PET-MAD-S 1.6, learned from r²SCAN without spin), with D3(BJ) added, from many docked starts at a few sites of each kind and from the lowest poses, by climbing from half-made bonds and by driving them. A second search with a learned potential proposed further paths. DFT followed the likeliest paths of the likeliest sorts, going by their tops and by how firmly their products are held. A product is its own path's, and a lower one may lie at another site. A saddle has a negative curvature in DFT, and was followed down on both sides. No barrier was searched for between the gas, the bound state and a path's own start. A lower path, or another reaction altogether, may exist.", "warnings": "The optimiser's points go through the program's interface for dynamics, which can warn of a trajectory's energy whenever the search jumps to an unrelated structure. A real change of electronic state at a given structure shows against its single point, and is then listed as a doubt.", "states": "All of these are r²SCAN+rVV10's, unless a key names another method. An atom's number is its place in the cell, and a bonded neighbour is any atom within about 1.3 times the sum of the covalent radii, which at a saddle can be a mere contact. Energies count from the surface before the step, with any arriving gas far away. An imaginary wavenumber is from DFT's curvature along a direction that the optimiser's model gave, so its size is a lower limit. A slab's gap and edges are those of the whole thin slab at its k-points, surface states and underside included, so they aren't the material's own. Where a molecule has no bound empty level, its LUMO is a state of its box. The dipole is the whole cell's, and is positive where its positive end is on top. Lists of vibrations hold the other atoms still, and so can give a smaller imaginary one. Positions are those of the molecule and the atoms that hold it, with the vacuum along +z."}, "known_errors": ["This method's transition states missed our check against measurements: r²SCAN+rVV10 put 18 of 19, mostly of small molecules on silicon and metals, lower against the gas than experiments do, and was off by 0.38 eV on average (76% of their mean size, or 3.7 decades in a rate at 250 °C), and rev-vdW-DF2 by 0.30 eV (59%). A second check judged r²SCAN+rVV10's mean errors by pass marks that we fixed beforehand. Its measurements are mostly of small molecules, and its desorptions mostly of weakly bound ones, near 200 K. The 55 free-energy barriers to desorption from metals were 22% off, mostly too high, which passes, but is no better than guessing one value for all (rev-vdW-DF2 was 30% off, mostly too low, and misses). Without Au and Ag r²SCAN+rVV10's error is 32%, which would miss. The 31 on bare oxides and graphite were 18% off, which passes (rev-vdW-DF2 was 29% off, and misses). The 20 prefactors of desorption were 1.5 decades off, mostly too high, which only just passes, but is no better than guessing one value for all. The 16 free-energy barriers to a first reaction on metals were 26% off, mostly too low, which misses (rev-vdW-DF2 was 26% off, mostly too low, and misses). The 14 free-energy barriers to a layer's decomposition on metals were 51% off, mostly too high, which misses, and is no better than guessing one value for all (rev-vdW-DF2 was 50% off, and misses). The worst was four times too high, in a perfect layer that left its fragments no free site, and 3 more layers gave no value. The 10 chances that a precursor reacts at a collision were 4.2 decades off, too high in 8, which misses, and is no better than guessing one value for all (rev-vdW-DF2 was 4.0 decades off, too high in 8, and misses). About half of those references are our estimates from the dose that saturates a face, whereas the calculation is for its best site. The 12 chances that H₂ or CH₄ reacts at a collision with a metal were 1.6 decades off, too high in 12, which passes (rev-vdW-DF2 was 1.0 decades off, too high in 10, and passes). The 43 full layers' densities were 27% off, which misses. On metals the outcome was right for 42 of 43 molecules that react on heating, and 18 of 27 that leave whole, which misses. Another 5 of its slowest cases hadn't ended. No rate was checked for a precursor of Mo, Ru or Hf, on a native oxide, or for any precursor on a layer.", "In r²SCAN+rVV10, 39 bound states moved by 0.02 eV on average (1% of the binding), and by 0.2 eV at most. The tops of 34 fastest reactions moved by 0.11 eV (11% of the barrier): four were lower by 0.1 to 0.5 eV, and three were higher, the worst by 0.8 and 1.2 eV. Once a slower reaction's top fell by 0.5 eV, which made it the fastest. Both searches share their potentials and their rules for sites, so they can miss the same path.", "Outside the rates, energies are electronic ones, extrapolated to no smearing, with no zero-point, thermal or entropy terms and no spin–orbit coupling. They hold for this slab and coverage, and the slab's size wasn't varied for this case.", "The face is one ideal slab, without steps, defects or impurities other than any that its description names, and it carries one such molecule in each cell.", "These are calculated steps on ideal slabs, and no forecast of whether or where a film grows, even where the methods agree. A rule that we built on such steps called 22 of 50 published cases of selective deposition rightly (44%), where always saying “no selectivity” gets 25."], "doubts": ["Binding on this face changes with the number of layers. On the bare slab, split water is bound about 0.1 eV (6%) more weakly than with five or six."], "binding": {"value": {"quantity": "adsorption energy, which is negative where it binds. With its sign turned it's the barrier to desorption, if none lies in the way of adsorption", "eV": {"r²SCAN+rVV10": -0.67, "HSE06-D3(BJ)": -0.71, "optB88-vdW": -0.8, "rev-vdW-DF2": -0.6}, "agreement": "The slab's 4 methods with dispersion agree on the sign, and span 0.20 eV, or 30% of r²SCAN+rVV10's value."}, "relaxed_poses_above_the_lowest_in_r²SCAN+rVV10_eV": "0.00, 0.02, 0.06, 0.06, 0.07, 0.08, 0.15. These are the relaxations' own energies, before any search for a lower magnetic state.", "held_by": "1 hydrogen bond between its S and the face's H", "shortest_distances_Å": {"its S to the face's H": 2.29}, "states": {"the surface alone": {"bonded_neighbours_Å": {"Sn145": "O134 2.04, O127 2.05, O131 2.05, O153 2.05, O160 2.10, O157 2.11", "H179": "O172 0.97"}, "bader_charges_e": {"Sn145": 2.62, "H179": 0.59}, "gap_eV": {"r²SCAN+rVV10": 2.29, "HSE06-D3(BJ)": 3.39}, "band_edges_from_the_vacuum_eV": {"r²SCAN+rVV10": {"highest_filled": -7.49, "lowest_empty": -5.2}, "HSE06-D3(BJ)": {"highest_filled": -8.39, "lowest_empty": -5.0}}, "dipole_e_Å": -0.01}, "the free molecule": {"bonded_neighbours_Å": {"S185": "H195 1.34, C184 1.82", "H195": "S185 1.34"}, "bader_charges_e": {"S185": 0.0, "H195": -0.06}, "homo_lumo_gap_eV": {"r²SCAN+rVV10": 5.37, "HSE06-D3(BJ)": 5.76}}, "the bound molecule": {"bonded_neighbours_Å": {"Sn145": "O134 2.04, O127 2.05, O131 2.05, O153 2.06, O160 2.11, O157 2.11", "H179": "O172 0.98", "S185": "H195 1.34, C184 1.83", "H195": "S185 1.34"}, "bader_charges_e": {"Sn145": 2.61, "H179": 0.59, "S185": -0.02, "H195": -0.01, "sum over the atoms from the gas": 0.05}, "gap_eV": {"r²SCAN+rVV10": 0.95, "HSE06-D3(BJ)": 1.7}, "dipole_e_Å": 0.06}}, "vibrations": {"method": "r²SCAN+rVV10, harmonic, with imaginary wavenumbers written as negative", "moving_atoms": "C4H10S", "zero_point_energy_less_the_reactants_eV": 0.03, "wavenumbers_per_cm": [3102, 3094, 3086, 3053, 3039, 3022, 3016, 3002, 2990, 2689, 1498, 1490, 1485, 1474, 1453, 1397, 1369, 1324, 1320, 1307, 1246, 1227, 1124, 1111, 1062, 1023, 948, 903, 846, 756, 735, 701, 395, 336, 284, 255, 179, 161, 144, 110, 89, 69, 60, 44, 22]}, "positions_Å": "O127 5.14 3.81 17.15; O131 2.51 1.98 17.16; O134 5.06 1.12 18.26; Sn145 3.90 2.79 18.42; O153 2.74 4.47 18.69; O157 5.31 3.57 19.79; O160 2.69 1.75 19.79; O172 3.10 7.09 20.44; H179 2.90 6.38 21.09; C181 7.77 7.08 22.66; C182 7.02 5.80 23.00; C183 5.57 5.83 22.53; C184 4.79 4.61 22.99; S185 3.02 4.60 22.52; H186 7.74 7.28 21.59; H187 7.31 7.94 23.16; H188 8.81 7.03 22.97; H189 7.04 5.63 24.08; H190 7.52 4.94 22.54; H191 5.07 6.73 22.90; H192 5.53 5.89 21.43; H193 4.79 4.56 24.08; H194 5.24 3.69 22.62; H195 3.16 4.01 21.32"}, "reactions": [{"sort": "condensation of its S–H with the face's O–H group", "equation": "OH* + BuSH → SBu* + H₂O", "reacting_bonds": {"where_the_path's_search_began": "in place of an OH bonded to one Sn", "bonds_to_form": ["H195–O169", "Sn139–S185"], "bonds_to_break": ["S185–H195"], "bonds_free_to_break_or_stay": ["Sn139–O169"]}, "outcome": "One saddle was found on the path. The product has a lower form, which DFT relaxed from another start, and the way to it wasn't calculated.", "values": [{"quantity": "barrier, from the bound molecule to the highest saddle", "eV": {"r²SCAN+rVV10": 1.21, "HSE06-D3(BJ)": 1.25, "optB88-vdW": 1.14, "rev-vdW-DF2": 1.1}, "agreement": "The slab's 4 methods with dispersion span 0.15 eV, or 12% of r²SCAN+rVV10's value."}, {"quantity": "energy of the highest saddle, from the reactants apart", "eV": {"r²SCAN+rVV10": 0.54, "HSE06-D3(BJ)": 0.53, "optB88-vdW": 0.34, "rev-vdW-DF2": 0.5}, "agreement": "The slab's 4 methods with dispersion agree on the sign, and span 0.20 eV, or 37% of r²SCAN+rVV10's value."}, {"quantity": "reaction energy with all the products on the surface, from the reactants apart", "eV": {"r²SCAN+rVV10": -0.72, "HSE06-D3(BJ)": -0.92, "optB88-vdW": -0.82, "rev-vdW-DF2": -0.67}, "agreement": "The slab's 4 methods with dispersion agree on the sign, and span 0.25 eV, or 35% of r²SCAN+rVV10's value."}, {"quantity": "reaction energy with the by-product in the gas, from the reactants apart", "eV": {"r²SCAN+rVV10": -0.14, "HSE06-D3(BJ)": -0.37, "optB88-vdW": -0.26, "rev-vdW-DF2": -0.15}, "agreement": "The slab's 4 methods with dispersion agree on the sign, and span 0.23 eV, or 164% of r²SCAN+rVV10's value."}, {"quantity": "the same, with the product in its settled form", "eV": {"r²SCAN+rVV10": -0.26, "HSE06-D3(BJ)": -0.49, "optB88-vdW": -0.36, "rev-vdW-DF2": -0.26}, "agreement": "The slab's 4 methods with dispersion agree on the sign, and span 0.23 eV, or 88% of r²SCAN+rVV10's value."}, {"quantity": "desorption energy of the by-product, which includes the surface's relaxation afterwards, with no barrier searched for", "eV": {"r²SCAN+rVV10": 0.58, "HSE06-D3(BJ)": 0.55, "optB88-vdW": 0.56, "rev-vdW-DF2": 0.52}, "agreement": "The slab's 4 methods with dispersion agree on the sign, and span 0.06 eV, or 10% of r²SCAN+rVV10's value."}], "states": [{"state": "the path's start", "is": "a minimum", "energy_eV": -0.59, "lengths_Å": {"H195–O169": 1.99, "Sn139–S185": 4.8, "S185–H195": 1.35, "Sn139–O169": 2.03}, "bonded_neighbours_Å": {"Sn139": "O169 2.03, O121 2.06, O133 2.07, O152 2.09, O134 2.09, O155 2.09", "O169": "H176 0.97, Sn139 2.03", "S185": "H195 1.35, C184 1.83", "H195": "S185 1.35"}, "bader_charges_e": {"Sn139": 2.6, "O169": -1.24, "S185": -0.11, "H195": 0.06, "sum over the atoms from the gas": 0.03}, "gap_eV": {"r²SCAN+rVV10": 0.63, "HSE06-D3(BJ)": 1.39}, "dipole_e_Å": -0.1}, {"state": "the saddle", "is": "a saddle", "energy_eV": 0.54, "lengths_Å": {"H195–O169": 1.02, "Sn139–S185": 3.11, "S185–H195": 1.9, "Sn139–O169": 2.51}, "angles_deg": {"S185–H195–O169": 150, "Sn139–O169–H195": 91, "H195–S185–Sn139": 60, "O169–Sn139–S185": 59}, "imaginary_wavenumber_per_cm": 115, "bonded_neighbours_Å": {"Sn139": "O133 2.05, O152 2.07, O155 2.09, O134 2.10, O121 2.13, O169 2.51", "O169": "H176 0.99, H195 1.02, Sn139 2.51", "S185": "C184 1.83", "H195": "O169 1.02"}, "bader_charges_e": {"Sn139": 2.46, "O169": -1.27, "S185": -0.51, "H195": 0.58}, "gap_eV": {"r²SCAN+rVV10": 0.41, "HSE06-D3(BJ)": 0.9}, "dipole_e_Å": 0.13}, {"state": "the path's end", "is": "a minimum", "energy_eV": -0.72, "lengths_Å": {"H195–O169": 0.98, "Sn139–S185": 2.49, "S185–H195": 2.31, "Sn139–O169": 4.74}, "bonded_neighbours_Å": {"Sn139": "O134 2.08, O133 2.08, O152 2.10, O121 2.11, O155 2.11, S185 2.49", "O169": "H176 0.96, H195 0.98", "S185": "C184 1.83, Sn139 2.49", "H195": "O169 0.98"}, "bader_charges_e": {"Sn139": 2.42, "O169": -1.18, "S185": -0.52, "H195": 0.6}, "gap_eV": {"r²SCAN+rVV10": 1.04, "HSE06-D3(BJ)": 1.79}, "dipole_e_Å": 0.11}, {"state": "the surface after the step", "is": "a minimum", "lengths_Å": {"Sn139–S185": 2.48}, "bonded_neighbours_Å": {"Sn139": "O134 2.08, O133 2.09, O152 2.09, O121 2.09, O155 2.10, S185 2.48", "S185": "C184 1.84, Sn139 2.48"}, "bader_charges_e": {"Sn139": 2.42, "S185": -0.55}, "gap_eV": {"r²SCAN+rVV10": 1.0, "HSE06-D3(BJ)": 1.75}, "band_edges_from_the_vacuum_eV": {"r²SCAN+rVV10": {"highest_filled": -6.03, "lowest_empty": -5.03}, "HSE06-D3(BJ)": {"highest_filled": -6.59, "lowest_empty": -4.84}}, "dipole_e_Å": 0.11}, {"state": "the leaving gas", "is": "a molecule of H₂O", "lengths_Å": {"H195–O169": 0.96}, "bonded_neighbours_Å": {"O169": "H176 0.96, H195 0.96", "H195": "O169 0.96"}, "bader_charges_e": {"O169": -1.14, "H195": 0.57}, "homo_lumo_gap_eV": {"r²SCAN+rVV10": 7.22, "HSE06-D3(BJ)": 7.97}}, {"state": "the settled product", "bonded_neighbours_Å": {"Sn139": "O133 2.08, O134 2.08, O121 2.09, O152 2.09, O155 2.10, S185 2.48", "S185": "C184 1.83, Sn139 2.48"}, "bader_charges_e": {"Sn139": 2.42, "S185": -0.54}, "gap_eV": {"r²SCAN+rVV10": 1.13, "HSE06-D3(BJ)": 1.88}, "dipole_e_Å": 0.12}], "vibrations_at_its_top": {"method": "r²SCAN+rVV10, harmonic, with imaginary wavenumbers written as negative", "moving_atoms": "C4H13O2S", "zero_point_energy_less_the_reactants_eV": 0.08, "wavenumbers_per_cm": [3715, 3277, 3094, 3088, 3081, 3067, 3030, 3027, 3020, 3012, 3001, 2990, 2562, 1590, 1501, 1491, 1486, 1473, 1450, 1391, 1370, 1329, 1315, 1297, 1232, 1221, 1145, 1112, 1069, 1061, 1023, 955, 915, 901, 891, 878, 874, 779, 748, 739, 719, 529, 487, 411, 390, 344, 290, 260, 234, 211, 195, 179, 148, 145, 126, 111, 81, 55, 31, -105]}, "positions_Å": {"the saddle": "O121 7.19 0.87 16.52; O133 7.65 2.90 18.53; O134 5.10 1.12 18.32; Sn139 7.16 0.92 18.65; O152 6.57 -1.06 18.71; O155 9.25 0.82 18.48; O169 6.00 1.52 20.79; H176 5.35 0.77 20.91; C181 5.13 -3.17 22.89; C182 6.57 -2.70 23.02; C183 6.79 -1.36 22.31; C184 8.22 -0.85 22.44; S185 8.60 0.60 21.39; H186 4.44 -2.46 23.35; H187 4.85 -3.27 21.83; H188 4.97 -4.14 23.36; H189 7.25 -3.44 22.59; H190 6.84 -2.61 24.08; H191 6.55 -1.49 21.25; H192 6.09 -0.62 22.71; H193 8.93 -1.63 22.20; H194 8.41 -0.53 23.47; H195 6.84 1.30 21.33", "the surface after the step": "O121 7.20 0.86 16.49; O133 7.67 2.95 18.32; O134 5.08 1.13 18.35; Sn139 7.14 0.95 18.58; O152 6.56 -1.06 18.66; O155 9.24 0.80 18.64; C181 6.38 -3.41 23.26; C182 7.38 -2.31 22.91; C183 6.72 -1.14 22.20; C184 7.70 -0.01 21.96; S185 7.06 1.43 21.02; H186 5.63 -3.05 23.96; H187 5.86 -3.75 22.36; H188 6.87 -4.27 23.71; H189 8.17 -2.72 22.28; H190 7.87 -1.96 23.83; H191 6.31 -1.48 21.25; H192 5.87 -0.77 22.78; H193 8.59 -0.37 21.43; H194 8.03 0.43 22.90"}}], "rates": {"about": "Rates are by transition-state theory, from each named method's energies on r²SCAN+rVV10's structures, with a value for each temperature. The spread is the range of the methods' logarithms. rev-vdW-DF2 and optB88-vdW are close kin, so their agreement shows little. Gases are ideal, with their translation, rigid rotation, symmetry number and spin. Calculated vibrations are r²SCAN+rVV10's harmonic ones, of the whole molecule and of the surface's light atoms that it engages. A small imaginary one counts as real, and any under 50 cm⁻¹ is raised to that. Every site is taken to cover 0.2 nm², to match the calculated one, to ignore its neighbours and to trap each molecule that strikes it while it's empty. Desorption follows from that by detailed balance. “At once” marks a constant over kT/h, about 10¹³ s⁻¹, where this theory fails and no spread is given. A reaction's rate is how fast an unreacted site is converted for good, if that were its only reaction. A product can fall back until its by-product leaves, or until a further step uses it up, which is assumed to take a second. Only the time that a site spends unreacted is counted, so a rate can exceed that step's. The rate includes the wait for a molecule, so it can't exceed the collisions, and methods that all reach that limit may still differ on the barrier. Tunnelling, other conformers and a weakly bound molecule's free gliding are left out, so the spread isn't the whole error. These are single steps on an ideal face, and not rates of growth.", "celsius": [150, 250, 350, 450], "gas_pressure_Pa": 10, "log10_collisions_with_a_site_per_second": [4.4, 4.4, 4.3, 4.3], "the_whole_molecule": {"vibrations": "calculated", "entropy_of_adsorption_J_per_mol_K_at_250_C_and_1_bar": -172, "desorption": {"log10_prefactor_per_second_at_250_C": 17.1, "arrhenius_activation_energy_eV_at_250_C": {"r²SCAN+rVV10": 0.56, "rev-vdW-DF2": 0.49, "optB88-vdW": 0.69, "HSE06-D3(BJ)": 0.6}, "log10_rate_constant_per_second": {"r²SCAN+rVV10": [10.4, 11.7, 12.6, "at once"], "rev-vdW-DF2": [11.3, 12.4, "at once", "at once"], "optB88-vdW": [8.9, 10.5, 11.6, 12.3], "HSE06-D3(BJ)": [9.9, 11.3, 12.2, 12.9], "spread": [2.4, 1.9, null, null]}}, "log10_share_of_sites_taken_if_it_did_not_react": {"r²SCAN+rVV10": [-6.0, -7.4, -8.2, -8.9], "rev-vdW-DF2": [-6.8, -8.0, -8.8, -9.3], "optB88-vdW": [-4.5, -6.1, -7.2, -8.0], "HSE06-D3(BJ)": [-5.5, -6.9, -7.9, -8.6], "spread": [2.3, 1.9, 1.6, 1.3]}}, "reactions": [{"equation": "OH* + BuSH → SBu* + H₂O", "vibrations": "calculated", "over_its_transition_state_from_the_bound_molecule": {"log10_prefactor_per_second_at_250_C": 11.3, "arrhenius_activation_energy_eV_at_250_C": {"r²SCAN+rVV10": 1.23, "rev-vdW-DF2": 1.12, "optB88-vdW": 1.16, "HSE06-D3(BJ)": 1.27}, "log10_rate_constant_per_second": {"r²SCAN+rVV10": [-3.4, -0.5, 1.4, 2.7], "rev-vdW-DF2": [-2.0, 0.6, 2.3, 3.5], "optB88-vdW": [-2.5, 0.2, 2.0, 3.2], "HSE06-D3(BJ)": [-3.8, -0.9, 1.1, 2.5], "spread": [1.8, 1.5, 1.2, 1.0]}}, "log10_reverse_rate_constant_per_second": {"r²SCAN+rVV10": [-3.3, -0.5, 1.4, 2.7], "rev-vdW-DF2": [-2.1, 0.5, 2.2, 3.4], "optB88-vdW": [-2.0, 0.5, 2.2, 3.5], "HSE06-D3(BJ)": [-5.5, -2.3, -0.1, 1.4], "spread": [3.5, 2.8, 2.3, 2.1]}, "desorption_of_its_by_product": {"log10_prefactor_per_second_at_250_C": 15.6, "arrhenius_activation_energy_eV_at_250_C": {"r²SCAN+rVV10": 0.48, "rev-vdW-DF2": 0.42, "optB88-vdW": 0.46, "HSE06-D3(BJ)": 0.45}, "log10_rate_constant_per_second": {"r²SCAN+rVV10": [9.8, 10.9, 11.6, 12.1], "rev-vdW-DF2": [10.5, 11.5, 12.1, 12.6], "optB88-vdW": [10.0, 11.1, 11.8, 12.3], "HSE06-D3(BJ)": [10.2, 11.2, 11.9, 12.4], "spread": [0.7, 0.6, 0.5, 0.5]}}, "log10_chance_that_a_colliding_molecule_reacts_before_it_leaves": {"r²SCAN+rVV10": [-13.8, -12.3, -11.2, -10.5], "rev-vdW-DF2": [-13.2, -11.8, -10.8, -10.1], "optB88-vdW": [-11.4, -10.3, -9.6, -9.0], "HSE06-D3(BJ)": [-13.7, -12.2, -11.2, -10.4], "spread": [2.4, 2.0, 1.6, 1.5]}, "log10_rate_per_site_per_second": {"r²SCAN+rVV10": [-9.4, -7.9, -6.9, -6.1], "rev-vdW-DF2": [-8.8, -7.4, -6.5, -5.8], "optB88-vdW": [-7.0, -6.0, -5.3, -4.7], "HSE06-D3(BJ)": [-9.2, -7.8, -6.8, -6.1], "spread": [2.4, 1.9, 1.6, 1.4]}}]}, "run_times": ["placing of the adsorbate's starts, by geometry alone: 5 s on 4 vCPUs (AMD EPYC).", "relaxations with a learned potential, and not DFT, 2 runs (195 atoms): 2 to 36 s each on one shared H100.", "anneals by molecular dynamics, and relaxations with a learned potential, and not DFT, 2 runs (192 to 195 atoms): 34 to 41 s each on one shared H100.", "search for poses with the learned potential PET-MAD-S 1.6.0 and D3 (195 atoms): 2,554 s on 16 vCPUs (AMD EPYC).", "r²SCAN+rVV10 relaxation, with the learned potential PET-MAD choosing the steps, 13 runs (180 to 195 atoms): 67 to 263 s each on 16 vCPUs (AMD EPYC, Intel Xeon).", "r²SCAN+rVV10 single point, with a search for lower electronic states, 10 runs (180 to 195 atoms): 98 to 396 s each on 16 vCPUs (AMD EPYC, Intel Xeon).", "r²SCAN+rVV10 relaxation of a molecule in the DFT code, with the learned potential PET-MAD choosing the steps, 2 runs (3 to 15 atoms): 16 to 25 s each on 8 vCPUs (AMD EPYC).", "r²SCAN+rVV10 single point of a molecule in the DFT code, with a search for lower electronic states, 2 runs (3 to 15 atoms): 15 to 36 s each on 8 vCPUs (AMD EPYC).", "search for the step's paths with the learned potential PET-MAD and D3(BJ) (195 atoms): 7,610 s on 16 vCPUs (AMD EPYC).", "first guesses at the step's saddles with the learned potential PET-MAD and D3(BJ) (195 atoms): 786 s on 16 vCPUs (AMD EPYC).", "searches for saddles and their ends with a learned potential, and not DFT, 3 runs (195 atoms): 43 to 357 s each on one shared H100.", "turning groups about their bonds, with no energies: 3 s on 4 vCPUs (AMD EPYC).", "checks of the proposed structures with the learned potential PET-MAD and D3(BJ) (195 atoms): 437 s on 8 vCPUs (AMD EPYC).", "r²SCAN+rVV10 search for saddles and their ends in the DFT code, with the learned potential PET-MAD choosing the steps (195 atoms): 1,773 s on 32 vCPUs (Intel Xeon).", "rev-vdW-DF2 single point of a molecule in the DFT code, with a search for lower electronic states, 2 runs (3 to 15 atoms): 14 to 18 s each on 8 vCPUs (AMD EPYC, Intel Xeon).", "optB88-vdW single point of a molecule in the DFT code, with a search for lower electronic states, 2 runs (3 to 15 atoms): 15 to 18 s each on 8 vCPUs (AMD EPYC, Intel Xeon).", "HSE06-D3(BJ) single point of a molecule in the DFT code, with a search for lower electronic states, 2 runs (3 to 15 atoms): 15 to 21 s each on 8 vCPUs (AMD EPYC, Intel Xeon).", "rev-vdW-DF2 single point, with a search for lower electronic states, 3 runs (180 to 195 atoms): 89 to 228 s each on 16 vCPUs (AMD EPYC, Intel Xeon).", "optB88-vdW single point, with a search for lower electronic states, 3 runs (180 to 195 atoms): 82 to 222 s each on 16 vCPUs (AMD EPYC, Intel Xeon).", "HSE06-D3(BJ) single point, with a search for lower electronic states, 3 runs (180 to 195 atoms): 538 to 755 s each on 16 vCPUs (AMD EPYC, Intel Xeon).", "rev-vdW-DF2 single points on 4 structures in the DFT code, with a search for lower electronic states (195 atoms): 560 s on 16 vCPUs (Intel Xeon).", "optB88-vdW single points on 4 structures in the DFT code, with a search for lower electronic states (195 atoms): 490 s on 16 vCPUs (AMD EPYC).", "HSE06-D3(BJ) single points on 4 structures in the DFT code, with a search for lower electronic states (195 atoms): 2,963 s on 16 vCPUs (Intel Xeon).", "r²SCAN+rVV10 force constants by finite differences in the DFT code, 10 runs (180 to 195 atoms): 401 to 4,090 s each on 16 vCPUs (AMD EPYC, Intel Xeon).", "r²SCAN+rVV10 force constants by finite differences in the DFT code, 2 runs (3 to 15 atoms): 58 to 478 s each on 8 vCPUs (AMD EPYC, Intel Xeon)."]}